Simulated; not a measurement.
{"formula": "C7H2NBr2Cl", "space_group": "P2_1/m", "property": "relaxed structure and formation energy", "method": {"name": "r²SCAN+rVV10", "program": "dft", "known_error": "On molecular and organic crystals with hydrogen in our tests, none with a Hubbard U, it put 14 formation energies 0.1 eV per atom below their measured enthalpies, and made volumes 5% too small, on average. Its competing phases and elements may have used any of our builds. Put on one zero, their energies agreed within 0.13 meV per atom in nine of ten, but about one magnetic run in fifty ended in another state."}, "notes": ["A learned potential took the relaxation's first steps, and DFT finished it. No distortion of lower symmetry was looked for, except any that an order of spins or orbitals brings, so the crystal may be unstable against one.", "The hull is built from a list of measured and predicted phases of these elements, in the same method. Most of those were relaxed by a learned potential and then loosely by DFT, which in a few left the potential's cell as it was.", "The cohesive energy is relative to free atoms, and not to free molecules.", "An organic compound can lie far above the hull and still keep, since its bonds change only over high barriers.", "A label such as C1 counts that element's sites, in the structure's order.", "The formation energy is relative to graphite, H₂ molecules, N₂ molecules, solid Br₂ and Cl₂ molecules.", "Our list of phases has no other structure of this formula, so none was compared.", "In a crystal of molecules, the gap in r²SCAN+rVV10 was typically 35 to 45% narrower than by G₀W₀ in our tests."], "structure": {"cell": {"a": 4.717, "b": 10.022, "c": 8.5, "beta": 93.31}, "sites": [["C", "2e", 0.1129, 0.25, 0.3016], ["C", "2e", 0.3358, 0.25, 0.4206], ["C", "2e", 0.6726, 0.25, 0.0703], ["C", "4f", 0.0015, 0.1296, 0.24], ["C", "4f", 0.2186, 0.6286, 0.8749], ["H", "4f", 0.3016, 0.535, 0.921], ["N", "2e", 0.5181, 0.25, 0.5177], ["Br", "4f", 0.1633, 0.533, 0.3101], ["Cl", "2e", 0.3977, 0.25, 0.9274]], "relaxed_in": "r²SCAN+rVV10", "before_relaxation": {"source": "a measured one from the Crystallography Open Database", "space_group": "P2_1/m", "cell": {"a": 4.778, "b": 10.125, "c": 8.666, "beta": 93.98}, "sites": [["C", "2e", 0.1143, 0.25, 0.2995], ["C", "2e", 0.3393, 0.25, 0.4185], ["C", "2e", 0.6784, 0.25, 0.0714], ["C", "4f", 0.0037, 0.1311, 0.2394], ["C", "4f", 0.2146, 0.6303, 0.8745], ["H", "4f", 0.272, 0.548, 0.913], ["N", "2e", 0.5187, 0.25, 0.5135], ["Br", "4f", 0.1618, 0.5305, 0.3097], ["Cl", "2e", 0.4035, 0.25, 0.929]]}}, "values": {"formation_energy_eV_per_atom": 0.128, "energy_above_hull_meV_per_atom": 309, "cohesive_energy_eV_per_atom": 5.08, "band_gap_eV": 3.26, "gap_is_direct": false, "least_direct_gap_eV": 3.34, "density_g_per_cm3": 2.45, "volume_Å3_per_atom": 15.43, "magnetic_order": "none", "dimensions_of_bonding": 0, "is_polar": false, "nearest_neighbours_Å": {"C–H": 1.08, "C–N": 1.16, "C–C": 1.38, "C–Cl": 1.72, "C–Br": 1.88}, "neighbours": {"C1": "3 C (2 at 1.41 and 1 at 1.42 Å)", "C2": "1 N at 1.16 Å and 1 C at 1.42 Å (N–C–C 180°)", "C3": "2 C at 1.39 Å (122° apart) and 1 Cl at 1.72 Å", "C4": "2 C at 1.38 and 1.41 Å (121° apart) and 1 Br at 1.88 Å", "C5": "1 H at 1.08 Å and 2 C at 1.38 and 1.39 Å (C–C–C 119°)", "H": "1 C at 1.08 Å", "N": "1 C at 1.16 Å", "Br": "1 C at 1.88 Å", "Cl": "1 C at 1.72 Å"}, "lowest_mixture_of_other_formulas": [{"formula": "C", "share_of_atoms": 0.526}, {"formula": "NH4Cl", "space_group": "P-43m", "share_of_atoms": 0.231, "formation_energy_eV_per_atom": -0.706, "structure_is_from": "the Materials Project"}, {"formula": "Br2", "share_of_atoms": 0.154}, {"formula": "C2Cl6", "space_group": "Pnma", "share_of_atoms": 0.051, "formation_energy_eV_per_atom": -0.301, "structure_is_from": "the Materials Project"}, {"formula": "N2", "space_group": "P4_2/mnm", "share_of_atoms": 0.038, "formation_energy_eV_per_atom": -0.047, "structure_is_from": "the Materials Project"}], "energy_above_that_mixture_meV_per_atom": 309}, "measured": ["Measured at 173 K: a = 4.778 Å, b = 10.125 Å, c = 8.666 Å and β = 93.98° (Britton, Acta Crystallographica E, 2005; COD 2205849). The relaxed volume is 4.1% smaller. In the measured cell, the relaxed fractional coordinates put every atom but H within 0.04 Å of its measured place, and every H within 0.21 Å. A measured place of H is often rough, above all where it was found with X-rays, which hardly see H and put it too near the atom that it is bonded to.", "Measured: volume 16.08 Å³/atom (173 K, diffraction)."], "notes_on_the_results": {"notes": ["The strongest bonds, judged by their lengths, form separate C₇H₂NBr₂Cl groups, and the shortest contact between those is H–H at 2.35 Å. Between atoms other than H it is N–Br at 2.98 Å.", "No moments survive from a start with parallel spins.", "The band gap is indirect, from the zone-boundary point k = (0.5, 0, −0.5) to the zone-boundary point k = (0.5, 0, 0). The least direct gap lies at the zone-boundary point k = (0.5, 0, −0.5). Here k is in the reciprocal axes of the conventional cell."]}, "run_times": {"relaxation_and_ground_state": ["The learned potential PET-MAD, first guess at the structure, which DFT may not use (26 atoms): 16 s on 4 vCPUs (AMD EPYC).", "r²SCAN+rVV10 single point (26 atoms, 24 k-points, spin-polarised): 8 s on 16 vCPUs (AMD EPYC).", "r²SCAN+rVV10 relaxation, 3 runs (26 atoms): from 9 s (36 k-points, 2 steps) to 18 s (24 k-points, 11 steps) on 16 vCPUs (AMD EPYC), summing to 39 s.", "r²SCAN+rVV10 single point with band energies, 2 runs (26 atoms, 36 k-points): 8 s (bands at 10 k-points) and 13 s (bands at 74 k-points) on 16 vCPUs (AMD EPYC).", "Together these used 19 vCPU-minutes."]}}